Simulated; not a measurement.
{"formula": "TiMnRhPt", "space_group": "F-43m", "property": "magnetocrystalline anisotropy and orbital moments", "method": {"name": "r²SCAN with spin–orbit coupling, by second variation with a local stand-in for r²SCAN's exchange–correlation kernel in the spins' response", "program": "dft", "known_error": "We haven't tested its orbital moments against measurements."}, "notes": ["Orbital moments are means over a site's atoms, within atomic spheres, in second variation, and positive where parallel to the atom's spin.", "The finest k-mesh has 729 points, with 46 empty bands and a smearing of 0.1 eV.", "The remaining notes are on the crystal's structure and ground state.", "r²SCAN can give a metal moments that are too large, or that the real one lacks, and can choose the wrong order."], "caution": "The crystal's structure or ground state is in some doubt; see the notes after the results.", "structure": {"cell": {"a": 6.197}, "sites": [["Ti", "4a", 0, 0, 0], ["Mn", "4b", 0.5, 0.5, 0.5], ["Rh", "4c", 0.25, 0.25, 0.25], ["Pt", "4d", 0.75, 0.75, 0.75]], "relaxed_in": "r²SCAN", "starting_structure": "a calculated one from the Alexandria database"}, "values": {"anisotropy_constant_MJ_per_m3": null, "spin_magnetisation_T": 1.04, "orbital_moments_μB": {"spins along a": {"Ti": 0.008, "Mn": 0.014, "Rh": 0.027, "Pt": 0.037}}}, "ground_state": {"method": "r²SCAN", "program": "dft", "energy_above_hull_meV_per_atom": 57, "magnetic_order": "ferromagnetic", "kind_of_order_is_decided_in_this_method": false}, "notes_on_the_results": {"notes": ["Spin–orbit coupling is added to the collinear state by second variation. In r²SCAN the spin moments within atomic spheres are Ti 0.22, Mn 4.06, Rh 0.59, Pt 0.29 μB.", "The crystal and its order are cubic, so to second order in the coupling no direction is favoured. The fourth-order constant that is left isn't calculated. In a metal it is usually some hundredths of a MJ/m³, but can be much more where an atom has a large orbital moment.", "The remaining notes are on the crystal's structure and ground state.", "The search of magnetic orders also led to another form, with space group I-4m2 and 14.84 Å³ per atom, which is 5 meV per atom lower.", "The magnetic order is undecided, since the lowest states are too close to rank with confidence."]}, "run_times": {"this_property": ["r²SCAN single point with force-theorem magnetic anisotropy (4 atoms, 9×9×9 k-mesh, spin-polarised): 52 s on 4 vCPUs (Intel Xeon)."]}}